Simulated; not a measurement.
{"formula": "SiOF2", "space_group": "P2_1", "property": "phonon spectrum", "method": {"name": "harmonic phonons by finite displacements in r²SCAN+rVV10", "program": "The DFT code for the forces and phonopy 4.13 for the dynamical matrices, with our own scripts for the force constants, their interpolation and the sums", "known_error": "In our tests of r²SCAN on insulators without moments, the highest optical frequency at Γ, without any longitudinal shift, was typically 1.3% from the measured one (91 crystals) and the entropy at 298 K 1.2% (62), with nine in ten within about 6 and 4%, but one soft polar mode was 30% too low. Those tests had phonopy's usual interpolation, and not this one, which hasn't been tested against measurement. It's least sure for the softest sound waves, which it can make too stiff or too soft, and so for the displacements, above all in layers, chains or molecules."}, "notes": ["The force constants are from frozen waves at 8 distinct wavevectors, on a superlattice that is at least 9 Å across. One further wave was calculated apart, and the interpolation doesn't use it.", "The LO–TO splitting is from Born charges and ε∞ found by perturbation theory with r²SCAN.", "The optical frequencies at Γ are without the shift of the longitudinal modes.", "The sums over the modes are given whether or not the crystal survives to each temperature, and leave out anharmonicity and thermal expansion.", "An instability between the calculated wavevectors could be missed, as could a weak one to a uniform strain.", "The Debye temperature is that of a Debye spectrum with the same mean frequency, and can lie far from the usual one, which rests on the sound waves.", "Wavevectors q are in the reciprocal axes of the conventional cell.", "The remaining notes are on the crystal's structure and ground state.", "The gap of a halide in r²SCAN+rVV10 is typically 25 to 35% too narrow, by our tests."], "caution": "Some of these results are doubtful; see the notes after them.", "values": {"has_imaginary_modes": false, "highest_frequency_cm-1": 1249, "optical_frequencies_at_gamma_cm-1": [48, 61, 65, 70, 83, 84, 102, 102, 128, 180, 185, 189, 198, 242, 245, 252, 256, 310, 311, 325, 336, 345, 376, 377, 390, 421, 425, 437, 452, 560, 668, 671, 810, 859, 917, 929, 944, 962, 969, 984, 987, 1122, 1176, 1192, 1200], "highest_longitudinal_frequency_at_gamma_cm-1": 1249, "frequencies_at_zone_boundary_cm-1": {"q = (1/2, 1/2, 0)": [27, 27, 62, 62, 67, 67, 85, 85, 96, 96, 120, 120, 176, 176, 191, 191, 237, 237, 257, 257, 304, 304, 331, 331, 354, 354, 402, 402, 422, 422, 449, 449, 590, 590, 759, 759, 901, 901, 942, 942, 974, 974, 999, 999, 1156, 1156, 1201, 1201], "q = (0, 1/2, 1/2)": [30, 30, 62, 62, 74, 74, 92, 92, 95, 95, 114, 114, 184, 184, 192, 192, 244, 244, 252, 252, 302, 302, 335, 335, 354, 354, 399, 399, 418, 418, 442, 442, 595, 595, 760, 760, 901, 901, 943, 943, 969, 969, 995, 995, 1159, 1159, 1206, 1206], "q = (1/2, 0, 0)": [30, 44, 53, 65, 66, 71, 74, 82, 94, 97, 117, 123, 170, 186, 187, 198, 226, 249, 258, 261, 301, 309, 320, 331, 345, 370, 383, 383, 425, 448, 448, 462, 565, 654, 667, 825, 867, 916, 937, 949, 967, 977, 998, 1009, 1122, 1182, 1195, 1207], "q = (0, 1/2, 0)": [31, 31, 41, 41, 55, 55, 73, 73, 102, 102, 114, 114, 177, 177, 192, 192, 246, 246, 260, 260, 300, 300, 338, 338, 358, 358, 405, 405, 432, 432, 442, 442, 599, 599, 753, 753, 894, 894, 939, 939, 976, 976, 985, 985, 1180, 1180, 1214, 1214], "q = (0, 0, 1/2)": [32, 41, 51, 64, 72, 75, 85, 91, 98, 104, 117, 120, 170, 175, 192, 207, 239, 248, 248, 259, 308, 311, 316, 334, 344, 372, 379, 386, 422, 424, 443, 469, 567, 661, 668, 825, 866, 916, 936, 951, 964, 973, 992, 1007, 1122, 1181, 1200, 1219], "q = (1/2, 1/2, 1/2)": [53, 53, 67, 67, 69, 69, 83, 83, 112, 112, 114, 114, 182, 182, 194, 194, 238, 238, 249, 249, 302, 302, 331, 331, 355, 355, 395, 395, 424, 424, 446, 446, 592, 592, 758, 758, 900, 900, 948, 948, 986, 986, 992, 992, 1147, 1147, 1196, 1196], "q = (1/2, 0, 1/2)": [55, 59, 63, 70, 70, 85, 88, 91, 103, 107, 110, 112, 170, 182, 187, 196, 230, 252, 252, 264, 300, 310, 314, 326, 341, 371, 381, 386, 421, 447, 450, 455, 572, 651, 655, 837, 857, 933, 934, 956, 972, 979, 998, 1003, 1122, 1184, 1187, 1191]}, "dispersion_cm-1": {"(ζ, 0, 0)": {"ζ = 0": [0, 0, 0, 48, 61, 65, 70, 83, 84, 102, 103, 128, 180, 185, 189, 199, 242, 245, 252, 256, 310, 312, 326, 336, 345, 376, 377, 397, 421, 437, 452, 467, 560, 668, 674, 810, 859, 924, 942, 944, 962, 969, 985, 1018, 1122, 1176, 1198, 1240], "ζ = 1/4*": [26, 31, 43, 54, 63, 66, 78, 81, 89, 101, 116, 123, 172, 185, 192, 199, 230, 250, 253, 256, 305, 311, 323, 334, 345, 372, 380, 389, 423, 444, 450, 464, 563, 660, 670, 819, 863, 919, 939, 947, 965, 972, 992, 1013, 1122, 1182, 1189, 1228], "ζ = 1/2": [30, 44, 53, 65, 66, 71, 74, 82, 94, 97, 117, 123, 170, 186, 187, 198, 226, 249, 258, 261, 301, 309, 320, 331, 345, 370, 383, 383, 425, 448, 448, 462, 565, 654, 667, 825, 867, 916, 937, 949, 967, 977, 998, 1009, 1122, 1182, 1195, 1207]}, "(0, ζ, 0)": {"ζ = 0": [0, 0, 0, 48, 61, 65, 70, 83, 84, 101, 102, 128, 182, 185, 189, 198, 242, 246, 252, 256, 310, 311, 325, 336, 368, 376, 379, 390, 425, 426, 453, 456, 573, 668, 671, 811, 859, 917, 929, 947, 969, 978, 984, 987, 1175, 1192, 1200, 1223], "ζ = 1/4*": [15, 22, 35, 46, 50, 64, 65, 85, 95, 98, 110, 121, 181, 182, 187, 197, 241, 247, 257, 258, 304, 306, 332, 335, 360, 371, 385, 406, 424, 429, 449, 451, 579, 630, 712, 790, 874, 910, 933, 945, 971, 980, 981, 987, 1176, 1186, 1206, 1221], "ζ = 1/2": [31, 31, 41, 41, 55, 55, 73, 73, 102, 102, 114, 114, 177, 177, 192, 192, 246, 246, 260, 260, 300, 300, 338, 338, 358, 358, 405, 405, 432, 432, 442, 442, 599, 599, 753, 753, 894, 894, 939, 939, 976, 976, 985, 985, 1180, 1180, 1214, 1214]}, "(0, 0, ζ)": {"ζ = 0": [0, 0, 0, 48, 61, 65, 71, 83, 84, 101, 103, 128, 180, 185, 189, 199, 242, 245, 255, 256, 310, 311, 328, 336, 345, 377, 388, 392, 421, 425, 437, 477, 560, 669, 678, 810, 859, 921, 944, 946, 962, 969, 986, 1012, 1122, 1176, 1194, 1249], "ζ = 1/4*": [25, 30, 49, 51, 58, 69, 85, 88, 93, 105, 111, 120, 173, 181, 191, 205, 240, 244, 252, 257, 310, 310, 322, 334, 346, 378, 381, 387, 422, 423, 441, 472, 564, 667, 669, 820, 862, 918, 939, 950, 965, 969, 989, 1009, 1122, 1184, 1188, 1237], "ζ = 1/2": [32, 41, 51, 64, 72, 75, 85, 91, 98, 104, 117, 120, 170, 175, 192, 207, 239, 248, 248, 259, 308, 311, 316, 334, 344, 372, 379, 386, 422, 424, 443, 469, 567, 661, 668, 825, 866, 916, 936, 951, 964, 973, 992, 1007, 1122, 1181, 1200, 1219]}}, "density_of_states": {"bin_width_cm-1": 100, "percent_of_modes": [18, 14, 9, 16, 9, 2, 3, 2, 3, 13, 1, 6, 2]}, "mean_frequency_cm-1": 463, "mean_frequency_by_element_cm-1": {"Si": 611, "O": 547, "F": 347}, "debye_temperature_of_the_mean_frequency_K": 889, "widest_gap_cm-1": 104, "branch_groups": [{"branches": 12, "range_cm-1": [0, 128], "kinetic_energy_percent": {"F": 63, "O": 19, "Si": 18}}, {"branches": 4, "range_cm-1": [168, 207], "kinetic_energy_percent": {"F": 78, "O": 12}}, {"branches": 4, "range_cm-1": [226, 264], "kinetic_energy_percent": {"F": 77, "Si": 13}}, {"branches": 12, "range_cm-1": [299, 477], "kinetic_energy_percent": {"F": 42, "O": 38, "Si": 20}}, {"branches": 4, "range_cm-1": [560, 837], "kinetic_energy_percent": {"Si": 45, "F": 29, "O": 26}}, {"branches": 8, "range_cm-1": [857, 1018], "kinetic_energy_percent": {"F": 49, "Si": 48}}, {"branches": 4, "range_cm-1": [1122, 1249], "kinetic_energy_percent": {"O": 76, "Si": 23}}], "zero_point_energy_meV_per_atom": 86.1, "vibrational_free_energy_meV_per_atom": {"50 K": 86, "100 K": 83, "200 K": 71, "298 K": 53, "600 K": -36, "1000 K": -205}, "vibrational_entropy_J_per_K_mol_atoms": {"50 K": 3.0, "100 K": 7.4, "200 K": 15.0, "298 K": 21.1, "600 K": 34.6, "1000 K": 46.2}, "isochoric_heat_capacity_J_per_K_mol_atoms": {"50 K": 4.6, "100 K": 8.5, "200 K": 13.6, "298 K": 16.8, "600 K": 21.6, "1000 K": 23.6}, "isochoric_specific_heat_at_298_K_J_per_g_K": 0.817, "mean_on_site_force_constant_N_per_m": {"Si": 850, "O": 440, "F": 240}, "rms_displacement_along_one_axis_at_298_K_Å": {"Si": 0.139, "O": 0.17, "F": 0.189}, "rms_displacement_along_one_axis_at_0_K_Å": {"Si": 0.053, "O": 0.07, "F": 0.077}, "rms_displacement_by_axis_at_298_K_Å": {"Si": {"a": 0.146, "b": 0.133, "c": 0.139}, "O": {"a": 0.181, "b": 0.157, "c": 0.171}, "F": {"a": 0.194, "b": 0.192, "c": 0.181}}}, "structure": {"cell": {"a": 4.903, "b": 8.21, "c": 5.259, "beta": 90.58}, "sites": [["Si", "2a", 0.0199, 0, 0.3174], ["Si", "2a", 0.3159, 0.7466, -0.0069], ["O", "2a", 0.1479, 0.8335, 0.2146], ["O", "2a", 0.1728, 0.5828, 0.8951], ["F", "2a", 0.1541, 0.4654, 0.4404], ["F", "2a", 0.2551, 0.1208, 0.3946], ["F", "2a", 0.3916, 0.2054, 0.9015], ["F", "2a", 0.3491, 0.8681, 0.7645]], "relaxed_in": "r²SCAN+rVV10", "starting_structure": "a calculated one from the Open Quantum Materials Database"}, "ground_state": {"method": "r²SCAN+rVV10", "program": "dft", "energy_above_hull_meV_per_atom": 20, "magnetic_order": "none"}, "notes_on_the_results": {"notes": ["For the interpolation, each force constant, apart from the dipoles' part, which is summed by Ewald's method, is shared among its pair's periodic images, with weights that fall as the seventh power of their distance, and the shares are then adjusted to meet Born and Huang's conditions of rotational invariance and zero stress. That leaves the modes at the superlattice's own wavevectors as they were calculated.", "Calculated apart, the lowest mode is 14 cm⁻¹ at q = (1/8, 0, 1/8), where the interpolation gives 15.", "The zone's boundary is listed only where a wave doubles the cell. The softest mode there has 62% of its kinetic energy on F, 22% on Si and 15% on O. F moves furthest.", "The displacements are rough, since they rest on long waves that slide layers, chains or molecules past one another.", "The dispersion's lines are in the reciprocal axes of the conventional cell, and run from Γ up to the wave that doubles the primitive cell. A point with * is interpolated, which is least sure for the lowest branches, and can make a real mode imaginary, or an imaginary one real. At ζ = 0 the longitudinal modes have their shift for that direction. On a superlattice under 10 Å across, a low mode with * can be off by half or more, as one was in our test of HfVGe.", "The remaining notes are on the crystal's structure and ground state.", "The crystal lies 20 meV per atom above another structure of this formula, one from our own calculations in space group P2_12_12_1."]}, "run_times": {"this_property": ["r²SCAN+rVV10 single point, 2 runs (16 atoms): 31 s (64 k-points) and 36 s (96 k-points) on 4 vCPUs (Intel Xeon).", "r²SCAN+rVV10 single point, 240 runs: from 4 s (16 atoms, 64 k-points) to 1.7 min (128 atoms, 12 k-points) on 16 vCPUs, summing to 74 min.", "r²SCAN DFPT permittivity and Born charges with their ground state (16 atoms, 48 k-points, further k-points of its own for the field's response): 22 s on 16 vCPUs (Intel Xeon).", "phonopy, phonon spectrum and thermal properties from given force constants (16 atoms): 6 s on 4 vCPUs (AMD EPYC).", "phonopy, phonon spectrum and thermal properties from given force constants (16 atoms): 20 s on 1 vCPU (Intel Xeon).", "phonopy, phonon density of states from given force constants (16 atoms): 6 s on 1 vCPU (Intel Xeon).", "phonopy, phonon dispersion from given force constants (16 atoms): 1 s on 1 vCPU (Intel Xeon).", "Together these used 20 vCPU-hours."]}}